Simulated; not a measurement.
{"material": "amorphous Ga₈₉Sn₁₁ oxide", "family": "amorphous oxide semiconductors", "design": {"base": "Ga", "second": "Sn", "second_percent": 11, "third": null, "third_percent": 0, "fourth": null, "fourth_percent": 0}, "nominal_atomic_percent": {"Ga": 34.83, "O": 60.86, "Sn": 4.31}, "method": "The learned potential PET-MAD-S 1.6 cooled 6 melts of about 98 atoms (starting temperature 2800 to 3300 K) at 62 to 72 K/ps, with its pressure corrected to DFT's, to 45% of their starting temperature, and then to 300 K in a few ps. r²SCAN+rVV10 then relaxed each glass's atoms and volume at 0 K. Springs kept the hot anions from pairing. So fast a quench leaves more disorder than a real glass has, and the composition may really crystallise or unmix. VASP then calculated the cells in r²SCAN+rVV10 at one k-point, without spin. A learned potential proposes how the ions follow a strain or a field, and directions in which it slides are pinned. That can leave one cell's modulus a fifth too high. The moduli are Voigt's averages, an upper bound. Neighbours are counted within 1.32 times the cation's usual distance to its three nearest anions, and their means are over the cations. The mean bond length averages each kind of bond's median. The formation energy is from the elements' crystals and molecules, with no correction. The electrons' responses are plain r²SCAN's. The spectrum is of independent electrons on a finer mesh, with the empty bands raised by HSE06's shift. Tauc's line is fitted where α is 30,000 to 200,000 per cm, and no gap is given where it ends well below the cells' lowest transitions. The index is at 633 nm, from ε∞ in a finite field, with that spectrum's dispersion.", "check_against_measurements": {"summary": "Against measurements on dense films and bulk glasses of oxides and oxynitrides, this method's mean error, and its root-mean-square error in a change, were: density 1% low and 5% (45 cases); Young's modulus 18% low and 21% (29 cases); index 1% high and 3% (34 cases); dielectric constant κ 3% low and 37% (76 cases); Tauc gap 13% low and 23% (31 cases, and 1 with no value). Over amorphous materials of all sorts, they were 1% high and 2% for 50 bond lengths, and 1% high and 13% for 53 coordination numbers. No formation energy or thermal conductivity was compared.", "properties": {"density": {"bar": "met", "least_change_taken_as_resolved": "12%"}, "Young's modulus": {"bar": "missed, with an error in a change of 21% (23% among films), against a bar of 11% and 64% for predicting no change", "least_change_taken_as_resolved": "26%"}, "refractive index": {"bar": "missed, with an error in a change of 4.1% among films, against a bar of 3.5% and 19% for predicting no change", "least_change_taken_as_resolved": "7%"}, "dielectric constant κ": {"bar": "missed, with an error in a change of 37% (45% among films), against a bar of 15% and 90% for predicting no change", "least_change_taken_as_resolved": "57%"}, "mean bond length": {"bar": "missed, with an error in a change of 2.7% among films, against a bar of 2% and 22% for predicting no change", "least_change_taken_as_resolved": "4%"}, "mean coordination number": {"bar": "missed, with an error in a change of 13% (15% among films), against a bar of 10% and 69% for predicting no change", "least_change_taken_as_resolved": "17%"}}}, "density_g_per_cm3": {"mean": 5.476, "standard_error": 0.02, "cells": 6}, "youngs_modulus_gpa": {"mean": 119.509, "standard_error": 3.52, "cells": 5}, "refractive_index": {"mean": 1.919, "standard_error": 0.003, "cells": 4}, "static_dielectric_constant": {"mean": 11.745, "standard_error": 0.1, "cells": 4}, "mean_coordination": {"mean": 4.788, "standard_error": 0.031, "cells": 6}, "mean_bond_length_angstrom": {"mean": 1.916, "standard_error": 0.002, "cells": 6}, "formation_energy_ev_per_atom": {"mean": -1.975, "standard_error": 0.004, "cells": 6}, "neighbours": {"Ga": {"O": {"number": 4.66, "median_distance_angstrom": 1.894}}, "O": {"Ga": {"number": 2.674, "median_distance_angstrom": 1.894}, "Sn": {"number": 0.407, "median_distance_angstrom": 2.062}}, "Sn": {"O": {"number": 5.84, "median_distance_angstrom": 2.062}}}, "notes_on_the_results": {"remarks": ["Cell 4 gave no elastic constants. They came out unstable, which this method's noise can cause.", "HSE06's highest filled and lowest empty levels at Γ, which may be a defect's, lie 3.19, 3.38, 3.12, 3.54 eV apart in the cells. It puts the six levels on each side of the gap 1.22 eV further apart, on average, than r²SCAN does.", "No Tauc gap is given, since the fitted line ends below the cells' lowest transitions.", "The cells' own indices are 1.911, 1.922, 1.926, 1.918, and those cells' mean density is 5.470 g/cm³."]}, "run_times": ["melt and quench on the learned potential PET-MAD-S 1.6, 6 runs (97 to 102 atoms): 1,777 to 3,747 s each on 16 vCPUs (AMD EPYC, Intel Xeon).", "r²SCAN+rVV10 relaxation in VASP, 6 runs (97 to 102 atoms): 686 to 1,814 s each on 16 vCPUs (AMD EPYC, Intel Xeon).", "r²SCAN response to a field in VASP, 4 runs (97 to 102 atoms): 1,271 to 2,973 s each on 16 vCPUs (AMD EPYC, Intel Xeon).", "r²SCAN+rVV10 force constants in VASP, 4 runs (97 to 102 atoms): 1,027 to 1,930 s each on 16 vCPUs (AMD EPYC, Intel Xeon).", "r²SCAN+rVV10 elastic constants in VASP, 5 runs (97 to 100 atoms): 1,556 to 2,933 s each on 16 vCPUs (AMD EPYC, Intel Xeon).", "HSE06 levels in VASP, 4 runs (97 to 102 atoms): 233 to 294 s each on 16 vCPUs (AMD EPYC, Intel Xeon).", "r²SCAN optical spectrum in VASP, 4 runs (97 to 102 atoms): 1,084 to 2,565 s each on 16 vCPUs (AMD EPYC, Intel Xeon).", "r²SCAN+rVV10 elastic constants in VASP, with no result: 3,335 s on 16 vCPUs (AMD EPYC)."]}